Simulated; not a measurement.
{"formula": "Y12Ni6Sn", "space_group": "Im-3", "property": "surface energy and work function", "of": {"face": "(1 0 0)", "termination": "Ni, with 4 Y at 1.82 Å and Y4Ni4Sn at 3.70 Å beneath it as cut"}, "method": {"name": "r²SCAN on a slab", "program": "dft", "known_error": "In our r²SCAN tests on four faces of Fe and Ni, work functions were 0.25 to 1.0 eV too low, and Fe's mean surface energy matched measurement; other magnets' are untested."}, "notes": ["The slab was started in the crystal's magnetic order, and no other was tried at the face.", "The surface stress is rough: in our test on one face of a metal, it went from 0.8 to 1.9 N/m with the mesh and the thickness.", "The cut isn't flat, but goes round some atoms.", "The cut breaks 25.3 Y–Y (3.58 to 3.67 Å), 8.4 Y–Ni (2.90 Å), 4.2 Y–Sn (3.49 Å) and 2.1 Ni–Ni (2.34 Å) bonds per nm², for the two new faces together.", "The slab is bare and stoichiometric. A learned potential (PET-OMat) chose its cut and starting positions, from which r²SCAN relaxed it. A reconstruction may have been missed, and no other thickness was tried.", "The values leave out spin–orbit coupling."], "caution": "Some of these results are doubtful; see the notes after them.", "values": {"surface_energy_J_per_m2": 1.24, "work_function_eV": 3.25, "tensile_surface_stress_averaged_over_directions_N_per_m": 0.6, "outer_atoms_move_out_from_slab_middle_A": {"Ni": -1.15}}, "structure": {"cell": {"a": 9.735}, "sites": [["Y", "24g", 0, 0.189, 0.3045], ["Ni", "12e", 0.1203, 0, 0.5], ["Sn", "2a", 0, 0, 0]], "relaxed_in": "r²SCAN", "starting_structure": "a calculated one from the Materials Cloud three-dimensional crystals database, as copied in the data set Massive Atomic Diversity", "slab": {"atoms": 57, "thickness_A": 14.6, "surface_cell": {"a": 9.74, "b": 9.74, "gamma": 90.0}}}, "ground_state": {"method": "r²SCAN", "program": "dft", "energy_above_hull_meV_per_atom": 0, "magnetic_order": "ferromagnetic", "kind_of_order_is_decided_in_this_method": false}, "notes_on_the_results": {"notes": ["Relaxing moves Ni atoms by up to 1.1 Å, so the values are of a face that has rearranged, and may no longer end as it was cut.", "Another cut of this face gives 1.23 J/m².", "The remaining notes are on the crystal's structure and ground state.", "The magnetic order is undecided, since a rougher run with opposed spins, which are slight within the atomic spheres, ended near or below parallel spins and wasn't followed up. DFT often gives a metal weak moments that the real one lacks, so this one's may not be real."]}, "run_times": {"this_property": ["The learned potential PET-OMat, first guess at the structure, which DFT may not use (19 atoms): 11 s on 4 vCPUs (Intel Xeon).", "The learned potential PET-OMat, screening and relaxations of candidate slabs, 4 runs (at most 96 atoms): from 45 s (1 face) to 2.9 min (8 faces) on 16 vCPUs, summing to 5.6 min.", "r²SCAN relaxation in a fixed cell, 5 runs (spin-polarised, cell with vacuum): from 4.2 min (57 atoms, 16 k-points, 5 steps) to 38 min (76 atoms, 15 k-points, 11 steps) on 16 vCPUs (AMD EPYC), summing to 65 min.", "r²SCAN single point, 9 runs (spin-polarised): from 3.6 min (19 atoms, 504 k-points) to 15 min (76 atoms, 28 k-points, cell with vacuum) on 16 vCPUs (AMD EPYC), summing to 77 min.", "Together these used 39 vCPU-hours.", "These runs were for 5 cuts of its faces together."]}}